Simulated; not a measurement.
{"formula": "CsAl(NH2)4", "space_group": "P4/n", "property": "lattice thermal conductivity", "of": {"temperature_K": 300}, "method": {"name": "the phonons' Boltzmann equation with three-phonon, four-phonon and isotope scattering, and wave-like tunnelling between branches, on forces from r²SCAN+rVV10", "program": "The DFT code, phono3py 4.13 and FourPhonon 1.3, with our own scripts for the force constants", "known_error": "In our tests near 300 K, some in PBEsol, crystals that were too anharmonic for this method or had imaginary modes came out at 0.3 to 4 times the measured value."}, "notes": ["Wavevectors q are in the reciprocal axes of the conventional cell.", "The remaining notes are on the crystal's structure and ground state.", "The gap in r²SCAN+rVV10 is typically 20 to 30% too narrow, by our tests."], "caution": "Some of these results are doubtful; see the notes after them.", "structure": {"origin_choice": 2, "cell": {"a": 7.389, "c": 5.212}, "sites": [["Cs", "2c", 0.25, 0.25, 0.2491], ["Al", "2a", 0.25, 0.75, 0], ["N", "8g", 0.0762, 0.6698, 0.2283], ["H", "8g", 0.0345, 0.4095, 0.7959], ["H", "8g", 0.0702, 0.7283, 0.404]], "relaxed_in": "r²SCAN+rVV10", "starting_structure": "a measured one from the Crystallography Open Database"}, "values": {"conductivity_W_per_m_K": null}, "ground_state": {"method": "r²SCAN+rVV10", "program": "dft", "energy_above_hull_meV_per_atom": 0, "magnetic_order": "none"}, "notes_on_the_results": {"notes": ["The conductivity isn't settled, since at 300 K the calculated widths of its phonons are on average 88.0% of their frequencies, counting none as over 100%, and we trust this perturbation theory only up to 8%. Without four-phonon scattering, whose calculated rates are unsure once they are so high, the mean width would be 12.3%. The fitted force constants give no imaginary phonon.", "The solution itself came to 2.79 W/(m K), as a mean over directions. That and the figures below may be far off, and count as no values. In our tests, crystals that were too anharmonic mostly came out at 0.4 to 0.9 times their measured conductivities, but CuI at 4 times. The force constants were fitted to the forces in 50 randomly displaced supercells, with Born charges found by perturbation theory with r²SCAN.", "By direction, the solution came to 2.38 W/(m K) in the plane of a and b, and 3.60 along c.", "The heat capacity is 2.09 MJ/(m³ K). In displacements as large as classical thermal motion's, the cubic forces are 19% of the harmonic ones. The strongest bonds set that figure, which says little of a loosely held atom. Over all the modes, most of which carry little heat, the phonons' widths are on average 88.0% of their frequencies, and would be 12.3% without four-phonon scattering. Four-phonon collisions make 76% of the scattering of those that carry the heat.", "Half of the heat is carried by phonons below 26 cm⁻¹, and nine tenths below 46, in a spectrum that reaches 3557 and whose widest gap runs from 1607 to 3458. Half is carried by free paths of over 3.3 nm, in modes that hold 0.35% of the heat capacity. Half is carried by phonons that are faster than 2.0 km/s, and half by those that live longer than 1.6 ps. These medians follow whichever modes still carry the heat, so more scattering can raise them.", "By frequency, 29% of the heat is carried below 20 cm⁻¹, and from there, in steps of 10 cm⁻¹, the shares are 32, 25, 6, 2, 0, 0 and 1%, with 5% above 90. By branch, counted from the lowest at each wavevector, the first 6 carry 37, 35, 20, 1, 1 and 0%, and the other 78 together 6%.", "These are the 8 modes with the largest shares of the heat on this mesh of 225 wavevectors, each with its number of equivalent wavevectors, its frequency, speed and lifetime, and their joint share: branch 1 at q = (1/5, 0, 0), ×4, 19 cm⁻¹, 2.0 km/s, 4.9 ps, 12.9%; branch 2 at q = (1/5, 0, 0), ×4, 20 cm⁻¹, 2.4 km/s, 2.4 ps, 8.9%; branch 3 at q = (1/5, 0, 0), ×4, 32 cm⁻¹, 3.3 km/s, 1.0 ps, 7.2%; branch 2 at q = (1/5, 0, 1/9), ×8, 26 cm⁻¹, 2.1 km/s, 1.6 ps, 7.2%; branch 1 at q = (1/5, 0, 1/9), ×8, 20 cm⁻¹, 1.7 km/s, 2.5 ps, 7.0%; branch 3 at q = (0, 0, 1/9), ×2, 23 cm⁻¹, 3.0 km/s, 2.8 ps, 5.6%; branch 2 at q = (1/5, 1/5, 0), ×4, 27 cm⁻¹, 1.9 km/s, 2.7 ps, 5.3%; branch 2 at q = (0, 0, 1/9), ×2, 16 cm⁻¹, 2.1 km/s, 3.4 ps, 3.4%. The modes nearest Γ also stand for the longer waves that the mesh misses, so their shares, and those of the lowest frequencies, depend on the mesh. The four-phonon rates are sampled at random, so the lifetime and share of a mode that is scattered mostly that way can be far off.", "It would be 15% higher without four-phonon scattering, the same with one isotope of each element, and the same by relaxation times. Tunnelling between modes gives 97% of it, or 2.7 W/(m K), which is left out of the shares of the heat above. In grains of 100 nm, whose walls scatter every phonon, it is 2.78 W/(m K), or 100% as much. That includes 2.7 W/(m K) of tunnelling, which was calculated again with the walls' scattering added to the modes' widths. Of the heat in those grains, tunnelling aside, half is carried below 26 cm⁻¹ and nine tenths below 47, and the lowest three branches carry 91%. With tunnelling, the conductivity within such a grain is 2.37 W/(m K) along a, 2.37 along b and 3.60 along c. Tunnelling isn't calculated again for the mean values without four-phonon scattering and with one isotope of each element, but is held at 2.7 W/(m K).", "By the fitted force constants, the lowest optical mode at Γ is 50 cm⁻¹, moving the atoms mostly perpendicular to c, with 89% of its kinetic energy on Cs; and the lowest mode of the waves that double the cell, at A, is 36 cm⁻¹, moving the atoms mostly along c, with 92% of its kinetic energy on Cs. Under 40 cm⁻¹ the fit can be off by tens of cm⁻¹, and can hide a weak instability. A mode can be low because its atoms are heavy, so these shares needn't show which atom is held most loosely.", "At 300 K its phonons are strongly damped. Heat then also shifts their frequencies, which is left out, and can change the value by a third or more. The widths and the four-phonon share may be too high, and the conductivity too low, since the crystal has stiff bonds, with phonons up to 3557 cm⁻¹, and where such bonds swing, as in a molecular ion, this method can overstate four-phonon scattering. Hydrogen's zero-point motion is large, and its effect on the force constants is left out. In our test, r²SCAN gave LiH 1.5 times its measured conductivity, and NaH 3 times a pressed pellet's.", "A separate calculation of its harmonic spectrum, by frozen waves, found no imaginary mode at its own wavevectors.", "The remaining notes are on the crystal's structure and ground state.", "Its volume ends 7% smaller than in the measured structure from which it began, which is beyond the usual error."]}, "run_times": {"this_property": ["Drawing of randomly displaced supercells: 3 s on 4 vCPUs (AMD EPYC).", "r²SCAN+rVV10 single point, 54 runs: from 3 s (84 atoms, 6 k-points) to 26 s (112 atoms, 2×2×2 k-mesh) on 16 vCPUs, summing to 6.6 min.", "r²SCAN DFPT permittivity and Born charges with their ground state (28 atoms, 45 k-points, further k-points of its own for the field's response): 7 s on 16 vCPUs (AMD EPYC).", "phono3py and FourPhonon, phonon Boltzmann transport with three-phonon scattering and randomly sampled four-phonon processes, after a fit of force constants to given forces (28 atoms, 225 three-phonon q-points): 5.5 min on 16 vCPUs (AMD EPYC).", "Together these used 3.3 vCPU-hours."]}}